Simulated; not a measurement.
{"formula": "RuAu2Zn5", "space_group": "I4/mmm", "property": "optical response and colour of a metal", "method": {"name": "r²SCAN", "program": "dft", "known_error": "In our tests on 21 metals, its reflectance near 633 nm missed the measured one by 4 percentage points in the median, but by 19 to 28 in copper, TiN and AuAl₂, and in an earlier test by 38 in VN."}, "notes": ["The spectrum is that of independent particles, without local fields or spin–orbit coupling. The free electrons' damping isn't calculated, but taken as 0.1 eV. The transitions between bands are smeared by 0.1 eV, and their lifetimes, which would smooth peaks and dips, are left out.", "A reflectance is a flat surface's at normal incidence, and the colour is that of its mirror reflection in daylight. They and ε are means over polarisations. The film is free-standing and has that mean ε, and the sunlight is AM1.5G. The sphere is far smaller than the wavelength, and a value for a range is a mean over photon energy. The dip is the lowest clear local minimum from 390 to 750 nm, and its place is only rough.", "r²SCAN puts the filled d bands of Au too high, so any transitions from them begin too low, in a true metal by some tenths of an eV.", "The lowest plasmon is taken as the first energy at which ε₁ rises through zero with an ε₂ under 2, or under 5 if that zero is sharp. The strongest peak of energy loss can lie far higher. Over 8 eV ε₁ often grazes zero, so the plasmon can be many eV wide, and another zero could have counted. Its energy hasn't been tested against measurement."], "values": {"unscreened_plasma_energy_of_free_electrons_eV": 5.15, "least_unscreened_plasma_energy_over_polarisations_eV": 3.57, "polarisation_of_plasmon_and_onset": "across c", "lowest_plasmon_eV": 13.47, "interband_onset_eV": null, "reflectance_percent": {"450 nm": 50, "550 nm": 48, "633 nm": 49, "650 nm": 50}, "permittivity_at_633_nm": {"ε1": 0.61, "ε2": 18}, "dip_in_reflectance": {"wavelength_nm": 480, "reflectance_percent": 47}, "interband_ε2": {"0.5 eV": 46, "0.75 eV": 15, "1 eV": 24, "1.25 eV": 23, "1.5 eV": 22, "2 eV": 17, "3 eV": 17, "5 eV": 8.4}, "colour_CIELAB": {"L*": 75, "a*": 2, "b*": -2, "C*": 2}, "sunlight_absorbed_by_an_opaque_piece_percent": 41, "daylight_through_a_10_nm_film_percent": 26, "width_of_hyperbolic_range_eV": 0.06, "absorption_of_a_small_sphere_in_water_um2_per_um3": {"400 to 700 nm": 14, "700 to 1350 nm": 6.2}, "mean_interband_ε2_from_800_to_2500_nm": 23}, "structure": {"cell": {"a": 3.973, "c": 14.826}, "sites": [["Ru", "2a", 0, 0, 0], ["Au", "4e", 0, 0, 0.236], ["Zn", "2b", 0, 0, 0.5], ["Zn", "8g", 0, 0.5, 0.1171]], "relaxed_in": "r²SCAN", "starting_structure": "a calculated one from the Alexandria database"}, "ground_state": {"method": "r²SCAN", "program": "dft", "energy_above_hull_meV_per_atom": 29, "magnetic_order": "none"}, "notes_on_the_results": {"notes": ["The free electrons' plasma energy is 5.15 eV (5.8 across c and 3.6 along c). The plasmon is given for light polarised across c, where the crystal conducts best. That polarisation's ε₁ first rises through zero at 1.94 eV, but with an ε₂ of 12 that is too damped to count as a plasmon. The lowest zero that is sharp, or has little loss, is the plasmon at 13.47 eV.", "Up to 8 eV, the mean ε₂ of the transitions between bands has a local peak of 23 at 1.2 eV. For light polarised across c, the ε₂ of the transitions between bands is already over 1 at 0.3 eV, the lowest energy that is looked at, so no onset is given. A clear window, in which it stays under 1 just above the plasmon, is looked for only where the plasmon lies under 5 eV.", "At 633 nm, by axis, ε is 0.42 + 12i across c and 1.0 + 30i along c. Depending on the polarisation, it reflects 44% across c and 59% along c, a contrast of 16 points by the unrounded values.", "The absorption of a small sphere of it in water has no strong, clear peak between 0.5 and 5 eV, but rises to 63 μm² per μm³ by 5 eV. The sphere's plasmon needs ε₁ near −3.5 and a small ε₂.", "From 0.87 eV to 0.93 eV the crystal is hyperbolic: ε₁ is negative for one polarisation and positive for another, and in both larger in size than ε₂. The loss matters least at 0.88 eV, where ε is −34 + 19i across c and 22 + 21i along c. Its lower end is set by the positive ε₁, and just beyond it ε is 19 + 20i along c. Its upper end is set by the positive ε₁, and just beyond it ε is 27 + 28i along c."]}, "run_times": {"this_property": ["r²SCAN single point with independent-particle optics (8 atoms, 512 k-points, 101 bands, k·p interpolation between the k-points): 58 s on 4 vCPUs (AMD EPYC)."]}}